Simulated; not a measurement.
{"formula": "Sr2Ti2Sb2OF2", "space_group": "I4/mmm", "property": "phonon-limited electrical resistivity", "method": {"name": "An attempt at harmonic phonons and their coupling to each spin's electrons by linear response in PBEsol, without spin–orbit coupling", "program": "dft", "known_error": "It leaves out magnons and disorder of the spins, and in our tests it gave 0.24 to 0.79 times the measured resistivities of seven magnets that are ordered at 300 K, and Fe's current a polarisation of 21%, against 77% measured in a film (arXiv:2412.20531)."}, "notes": ["It's in PBEsol since the DFT code's linear response in r²SCAN doesn't take magnets.", "The remaining notes are on the crystal's structure and ground state.", "Without a U, r²SCAN can turn an insulating oxide or halide with moments into a metal.", "r²SCAN can give a metal moments that are too large, or that the real one lacks, and can choose the wrong order."], "caution": "Some of these results are doubtful; see the notes after them.", "values": {"resistivity_300K_microohm_cm": null}, "structure": {"cell": {"a": 4.118, "c": 20.983}, "sites": [["Sr", "4e", 0, 0, 0.1838], ["Ti", "4c", 0, 0.5, 0], ["Sb", "4e", 0, 0, 0.4041], ["O", "2a", 0, 0, 0], ["F", "4d", 0, 0.5, 0.25]], "relaxed_in": "r²SCAN", "starting_structure": "a calculated one from the Materials Project"}, "ground_state": {"method": "r²SCAN", "program": "dft", "energy_above_hull_meV_per_atom": 0, "magnetic_order": "antiferromagnetic"}, "notes_on_the_results": {"notes": ["No value is given. PBEsol loses or turns 92% of its moments, so the response would be of another state than the ground state's. Either state may be the real one.", "Its moments change by 100% with the smearing and k-points of the linear response, so they are too fragile for it.", "The run wasn't on the structure given, but on the one to which it relaxes again in PBEsol.", "The remaining notes are on the crystal's structure and ground state.", "In its magnetic order, a distortion strains the crystal by up to 0.6% and shifts atoms by up to 0.05 Å, which is averaged out in the structure that is given."]}, "run_times": {"this_property": ["PBEsol single point (18 atoms, 36 k-points, spin-polarised): 19 s on 4 vCPUs (AMD EPYC).", "PBEsol single point (18 atoms, 288 k-points, spin-polarised): 34 s on 16 vCPUs (AMD EPYC).", "PBEsol relaxation (18 atoms, 135 k-points, spin-polarised, 9 steps): 59 s on 16 vCPUs (AMD EPYC).", "PBEsol DFPT electron–phonon coupling with its ground state and Boltzmann resistivity, stopped early after an imaginary phonon (18 atoms, 162 k-points, 6-point q-mesh, spin-polarised): 2.0 h on 60 vCPUs (Intel Xeon).", "Together these used 121 vCPU-hours."]}}